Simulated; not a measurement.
{"formula": "Cr5Ge3C", "space_group": "P6_3/mcm", "property": "magnetic ground state among collinear orders", "method": {"name": "r²SCAN", "program": "dft", "known_error": "On metals of V to Ni other than oxides and halides in our tests, it told rightly whether a magnet has a net moment or is an antiferromagnet in 82 of 96, made strong magnets' net moments 14% too large on average, and gave moments to 13 of 22 that have no magnetic order. Its competing phases and elements may have used one too. Put on one zero, their energies agreed within 0.13 meV per atom in nine of ten, but about one magnetic run in fifty ended in another state."}, "notes": ["The moments are spins alone, and a site's is that within a sphere whose radius is about 0.4 of its atom's shortest bond.", "A label such as Cr1 counts that element's sites, in the structure's order.", "The polarisation is averaged over about 0.1 eV.", "Moments that are too large can reverse the polarisation's sign, as they do in iron.", "r²SCAN puts the magnetic metals Cr, Fe and Co too low in energy beside many of their compounds, so one that has been made can seem unstable, most of all where that element is among its competing phases.", "In our tests r²SCAN made most magnetic metals' net moments too large, a few by over half. A weak moment can be several times too large, and even a large one may not be real.", "r²SCAN's large moments on Cr made several metals' volumes over 5% too large in our tests."], "caution": "Some of these results are doubtful; see the notes after them.", "values": {"magnetic_order": "ferrimagnetic", "kind_of_order_is_decided_in_this_method": true, "net_moment_μB_per_formula_unit": 8.97, "magnetisation_T": 0.89, "site_moments_μB": {"Cr1": [2.76, -1.54], "Cr2": 2.36, "Ge": -0.1, "C": [-0.31, -0.35]}, "spin_polarisation_at_fermi_level_percent": 72, "list_of_orders": [{"order": "the ground state's order (spins opposed in all of the Cr1–Cr1 pairs at 2.57 Å, none of the Cr2–Cr2 pairs at 2.77 Å, none at 3.03 Å, half of the Cr1–Cr2 pairs at 3.19 Å and none of the Cr1–Cr1 pairs at 4.18 Å)", "energy_meV_per_magnetic_atom": -61}, {"order": "spins opposed in none of the Cr1–Cr1 pairs at 2.57 Å, none of the Cr2–Cr2 pairs at 2.77 Å, none at 3.03 Å, all of the Cr1–Cr2 pairs at 3.19 Å and none of the Cr1–Cr1 pairs at 4.18 Å", "energy_meV_per_magnetic_atom": -26}, {"order": "spins opposed in all of the Cr1–Cr1 pairs at 2.57 Å, 2/3 of the Cr2–Cr2 pairs at 2.77 Å, 2/3 at 3.03 Å, half of the Cr1–Cr2 pairs at 3.19 Å and all of the Cr1–Cr1 pairs at 4.18 Å", "energy_meV_per_magnetic_atom": -16.5}, {"order": "parallel spins", "energy_meV_per_magnetic_atom": 0}]}, "structure": {"cell": {"a": 7.249, "c": 5.15}, "sites": [["Cr", "4d", "1/3", "2/3", 0], ["Cr", "6g", 0.2203, 0, 0.25], ["Ge", "6g", 0.5952, 0, 0.25], ["C", "2b", 0, 0, 0]], "relaxed_in": "r²SCAN", "starting_structure": "a calculated one from the Materials Cloud three-dimensional crystals database, as copied in the data set Massive Atomic Diversity"}, "ground_state": {"method": "r²SCAN", "program": "dft", "energy_above_hull_meV_per_atom": 61}, "notes_on_the_results": {"notes": ["By their coarse meshes of k-points, the list's energies can be several meV off.", "Spins are opposed in all of the Cr1–Cr1 pairs at 2.57 Å and in none of the Cr2–Cr2 pairs at 2.77 Å.", "This is the lowest state found from 23 collinear starts. The list's distances and energies, per Cr, are from rougher runs with fewer k-points, on one structure close to the final one. With the two compared states relaxed and with the full k-points, this state lies 28 meV per Cr below parallel spins. The list leaves out further states, from −3.8 up.", "By our own fit to the orders' energies, the couplings compete. So a non-collinear order, which this search leaves out, may be lower.", "In its magnetic order, a distortion shifts atoms by up to 0.02 Å, which is averaged out in the structure that is given."]}}